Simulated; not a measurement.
{"series": "β-Hydride elimination from Et in TaEt3Z (Z doubly bound), in the gas", "what_changes": "the ligand Z, which stays", "about": "These values are gathered from the members' own records, and the series may have further members that aren't given here. A pair of members is compared in the methods that have both. The methods disagree on it if two put it in opposite orders, each by more than any stated margin, and it's otherwise too close to tell if one is within that margin. Signs are counted likewise. A percentage is null where the mean size is within the margin. Agreement between methods doesn't show that they're right.", "quantities": [{"quantity": "the reaction's enthalpy at 298 K, in kJ/mol", "methods_and_checks": ["Single points, in Gaussian bases, on PBE0-D3(BJ) structures, with shared vibrational and spin–orbit terms. CCSD(T) is in a triple-zeta basis, with MP2's correction to quadruple zeta. A member may never have been made. The check that follows covers only the members that are marked as within it. On 16 measured enthalpies of reductive elimination (of H2, CH4, SiH4 or a halogen, mostly from groups 13 and 14), ωB97M-V is off by a mean of 11 kJ/mol (3.7%), and passes the marks that were set beforehand."], "members": [{"member": "Ta(O)Et3 (Z = O)", "ωB97M-V": 124.5, "PBE0-D3(BJ)": 138.2, "r²SCAN-D4": 132.3, "ωB97M(2)": 125.2, "CCSD(T)": 121.5}, {"member": "Ta(NEt)Et3 (Z = NEt, ethylimido)", "ωB97M-V": 119.2, "PBE0-D3(BJ)": 134.4, "r²SCAN-D4": 126.6, "ωB97M(2)": 118.9, "CCSD(T)": 116.5}, {"member": "Ta(NtBu)Et3 (Z = NtBu, tert-butylimido)", "ωB97M-V": 120.5, "PBE0-D3(BJ)": 134.7, "r²SCAN-D4": 128.3, "ωB97M(2)": 120.8, "CCSD(T)": 117.5}], "agreement": {"margin": 4.0, "all methods": {"on_each_member's_sign": {"agree": 3, "disagree": 0}, "on_each_pair's_order": {"agree": 0, "disagree": 0, "too_close_to_tell": 3}}, "PBE0-D3(BJ) against ωB97M-V": {"on_each_member's_sign": {"agree": 3, "disagree": 0}, "on_each_pair's_order": {"agree": 0, "disagree": 0, "too_close_to_tell": 3}, "mean_difference": 14.4, "mean_absolute_difference_as_percent_of_the_mean_size": 11.8, "mean_absolute_difference_in_changes_between_members_as_percent_of_their_mean_size": null}, "r²SCAN-D4 against ωB97M-V": {"on_each_member's_sign": {"agree": 3, "disagree": 0}, "on_each_pair's_order": {"agree": 1, "disagree": 0, "too_close_to_tell": 2}, "mean_difference": 7.67, "mean_absolute_difference_as_percent_of_the_mean_size": 6.3, "mean_absolute_difference_in_changes_between_members_as_percent_of_their_mean_size": null}, "ωB97M(2) against ωB97M-V": {"on_each_member's_sign": {"agree": 3, "disagree": 0}, "on_each_pair's_order": {"agree": 1, "disagree": 0, "too_close_to_tell": 2}, "mean_difference": 0.233, "mean_absolute_difference_as_percent_of_the_mean_size": 0.4, "mean_absolute_difference_in_changes_between_members_as_percent_of_their_mean_size": null}, "CCSD(T) against ωB97M-V": {"on_each_member's_sign": {"agree": 3, "disagree": 0}, "on_each_pair's_order": {"agree": 1, "disagree": 0, "too_close_to_tell": 2}, "mean_difference": -2.9, "mean_absolute_difference_as_percent_of_the_mean_size": 2.4, "mean_absolute_difference_in_changes_between_members_as_percent_of_their_mean_size": null}}}, {"quantity": "the saddle point's enthalpy over the separate reactants at 298 K, in kJ/mol", "methods_and_checks": ["Single points, in Gaussian bases, on PBE0-D3(BJ) structures, with shared vibrational and spin–orbit terms. CCSD(T) is in a triple-zeta basis, with MP2's correction to quadruple zeta. A member may never have been made. The check that follows covers only the members that are marked as within it. A check on 9 measured activation energies (of β-hydride elimination from alkyls of B, Al and Ga, and of the decay of SiH4, Si2H6 and GeH4) missed its marks, as only 5 gave a saddle in PBE0. With ωB97M-V added for such saddles, 9 of the same cases give one, and ωB97M-V is off by a mean of 10 kJ/mol (6.3%), and most on Si2H6, whose saddle lies under its products. Its changes between like molecules are 83% off, and too few are clear for a verdict."], "members": [{"member": "Ta(O)Et3 (Z = O)", "note": "PBE0-D3(BJ) gave no saddle here that could be followed down to both sides, so for this barrier the structures and vibrations of the saddle and the reactants are ωB97M-V's. In enthalpy the saddle lies below the separate products, so parting those takes more than this barrier.", "ωB97M-V": 116.4, "PBE0-D3(BJ)": 126.1, "r²SCAN-D4": 119.0, "ωB97M(2)": 113.0, "CCSD(T)": 115.0}, {"member": "Ta(NEt)Et3 (Z = NEt, ethylimido)", "note": "PBE0-D3(BJ) gave no saddle here that could be followed down to both sides, so for this barrier the structures and vibrations of the saddle and the reactants are ωB97M-V's. In enthalpy the saddle lies below the separate products, so parting those takes more than this barrier.", "ωB97M-V": 111.6, "PBE0-D3(BJ)": 121.6, "r²SCAN-D4": 114.0, "ωB97M(2)": 110.2, "CCSD(T)": 111.6}, {"member": "Ta(NtBu)Et3 (Z = NtBu, tert-butylimido)", "note": "In enthalpy the saddle lies below the separate products, so parting those takes more than this barrier.", "ωB97M-V": 113.2, "PBE0-D3(BJ)": 124.7, "r²SCAN-D4": 118.0, "ωB97M(2)": 113.1, "CCSD(T)": 113.8}], "agreement": {"margin": 4.0, "all methods": {"on_each_member's_sign": {"agree": 3, "disagree": 0}, "on_each_pair's_order": {"agree": 0, "disagree": 0, "too_close_to_tell": 3}}, "PBE0-D3(BJ) against ωB97M-V": {"on_each_member's_sign": {"agree": 3, "disagree": 0}, "on_each_pair's_order": {"agree": 1, "disagree": 0, "too_close_to_tell": 2}, "mean_difference": 10.4, "mean_absolute_difference_as_percent_of_the_mean_size": 9.1, "mean_absolute_difference_in_changes_between_members_as_percent_of_their_mean_size": null}, "r²SCAN-D4 against ωB97M-V": {"on_each_member's_sign": {"agree": 3, "disagree": 0}, "on_each_pair's_order": {"agree": 1, "disagree": 0, "too_close_to_tell": 2}, "mean_difference": 3.27, "mean_absolute_difference_as_percent_of_the_mean_size": 2.9, "mean_absolute_difference_in_changes_between_members_as_percent_of_their_mean_size": null}, "ωB97M(2) against ωB97M-V": {"on_each_member's_sign": {"agree": 3, "disagree": 0}, "on_each_pair's_order": {"agree": 0, "disagree": 0, "too_close_to_tell": 3}, "mean_difference": -1.63, "mean_absolute_difference_as_percent_of_the_mean_size": 1.4, "mean_absolute_difference_in_changes_between_members_as_percent_of_their_mean_size": null}, "CCSD(T) against ωB97M-V": {"on_each_member's_sign": {"agree": 3, "disagree": 0}, "on_each_pair's_order": {"agree": 0, "disagree": 0, "too_close_to_tell": 3}, "mean_difference": -0.267, "mean_absolute_difference_as_percent_of_the_mean_size": 0.6, "mean_absolute_difference_in_changes_between_members_as_percent_of_their_mean_size": null}}}]}